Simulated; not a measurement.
{"formula": "Ge", "space_group": "P6_3/mmc", "property": "point defect", "of": {"defect": "Ga on Ge's site"}, "method": {"name": "r²SCAN supercell at one k-point, searched from several starting structures in PBEsol, corrected for its size, and set against HSE06's band edges", "program": "VASP 6.6.1, with our DFT code for the band edges and the permittivity, and pydefect 0.10.1 for the correction", "known_error": "Twenty-four acceptors' levels were 0.26 eV from measured ones on average, and mostly too deep; formation energies were 0.5 eV off for Schottky and Frenkel pairs, nearly all in halides, and a like calculation of neutral oxygen vacancies was 0.8 eV off; those tests had no host whose gap r²SCAN closes."}, "notes": ["Only the nearest neighbours are listed, so longer bonds may be left out."], "caution": "Some of these results are doubtful; see the notes after them.", "values": {"host_band_gap_eV": 0.39, "stable_charges": [0, -1], "transition_levels": [{"charges": "0/-1", "above_valence_band_eV": 0.02, "below_conduction_band_eV": 0.37, "kind": "shallow acceptor"}], "formation_energy_with_fermi_level_at_valence_band_top_eV": {"0": -0.04, "-1": -0.02}, "formation_energy_with_fermi_level_in_mid_gap_eV": -0.21, "growth_for_these_energies": {"favours_the_defect": "most", "chemical_potentials_from_elements_at_0_K_eV": {"Ga": 0.0, "Ge": 0.0}, "in_equilibrium_with": ["the phases into which the crystal would decompose, in its place", "elemental Ga"]}}, "measured": ["Measured on Ge (diamond, Fd-3m): defect level above the valence band 0.0108 eV (for Ga, acceptor, substitutional).", "Measured on Ge (Fd-3m): defect level above the valence band 11 meV, or 0.011 eV (for Ga, acceptor, approximate).", "Measured on Ge (Fd-3m): defect level above the valence band 11 meV (for Ga, acceptor, approximate).", "Measured on Ge (Fd-3m): defect level above the valence band 10.97 meV (for Ga, acceptor, ground state)."], "structure": {"cell": {"a": 3.996, "c": 6.603}, "sites": [["Ge", "4f", "1/3", "2/3", 0.063]], "relaxed_in": "r²SCAN", "starting_structure": "a calculated one from the Materials Project"}, "ground_state": {"method": "r²SCAN", "program": "our DFT code", "energy_above_hull_meV_per_atom": 16, "magnetic_order": "none"}, "notes_on_the_results": {"notes": ["Charges from +1 to −1 were calculated, in a supercell of 48 atoms whose images lie 10.4 Å apart. There, at one mean-value k-point, away from Γ, VASP relaxed six defect structures with PBEsol, and then, with r²SCAN, the best at each charge that the defect held. A relaxation stops, often at its first step in the second functional, once it is predicted to gain under 4 meV more in the first or 8 meV in the second, and that gain is counted. One that runs out of steps may have up to 50 meV left. The size correction (after Kumagai and Oba) uses a static permittivity of 13.9 to 15.6 by axis, from our DFT code's perturbation theory with r²SCAN. That functional gives this crystal a direct gap of only 0.10 eV, so the permittivity is a rough one, from a coarse k-mesh that avoids the points of high symmetry.", "Aligned by the mean electrostatic potential, HSE06's valence-band top lies 0.11 eV below r²SCAN's, and its conduction-band bottom 0.17 eV above r²SCAN's, whose gap is 0.11 eV with the supercell's settings. Unless it is said below, a deep level stays put while those edges move, so its depth changes by that edge's shift.", "The level (0/−1) is shallow: no deeper state of its hole was found by a search that began in PBEsol, and a hydrogen-like model with a calculated band mass of 0.28 free-electron masses binds it by roughly 0.018 eV.", "At a charge of −1, it has 4 Ge at 2.43 Å, where Ge had 4 Ge at 2.46 Å.", "These energies put the crystal 16 meV per atom above its competing phases of other formulas, which is within the functional's error, so it is taken as level with them, which narrows the chemical potentials' range or fixes them.", "When neutral it costs about nothing, so it mixes freely with the host.", "The remaining notes are on the crystal's structure and ground state.", "Another structure of this formula, a measured one (COD 9011999) in space group Fd-3m, lies 15 meV per atom below the crystal.", "In r²SCAN, a gap as narrow as this crystal's is often half the real one, or less."]}, "run_times": {"this_property": ["Our DFT code, r²SCAN single point, 2 runs (4 atoms): 5 s (144 k-points) and 12 s (2,890 k-points) on 4 vCPUs (AMD EPYC).", "Our DFT code, HSE06 single point with band energies, 3 runs (4 atoms, 196 k-points): from 17 s (bands at 1 k-point) to 19 s (bands at 3 k-points) on 16 vCPUs (AMD EPYC), summing to 55 s.", "Our DFT code, r²SCAN single point with band energies (4 atoms, 320 k-points, bands at 4 k-points): 4 s on 4 vCPUs (AMD EPYC).", "Our DFT code, r²SCAN DFPT permittivity and Born charges with their ground state (4 atoms, 144 k-points): 2.2 min on 4 vCPUs (AMD EPYC).", "Our DFT code, r²SCAN DFPT Γ-point phonons with their ground state (4 atoms, 144 k-points): 3.0 min on 4 vCPUs (AMD EPYC).", "pydefect, finite-size charge corrections, 5 runs: 2 to 3 s each on 4 vCPUs (AMD EPYC), summing to 11 s.", "Its runs, timed or not, include those on the perfect crystal, and any on an element, but not those behind its hull of competing phases."]}}